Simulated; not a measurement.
{"material": "amorphous As₂₆Si₂₃Te₅₁", "nominal_atomic_percent": {"As": 26.0, "Si": 23.0, "Te": 51.0}, "how_its_cells_were_made": "A learned potential (a NEP) cooled 6 melts of about 100 atoms (starting temperature 1200 K) at 0.7 K/ps, under 0.3 GPa, and another, PET-MAD, annealed them. VASP, in r²SCAN+rVV10 without spin, then relaxed each glass's atoms and volume at 0 K. The melts were cooled under a load, which was chosen to bring six trial glasses near their measured densities. So fast a quench leaves more disorder than a real glass has, and the composition may really crystallise or unmix.", "cell": "Number 6 of 6. One cell's values scatter about the glass's.", "atoms_in_the_cell": {"As": 26, "Si": 23, "Te": 51}, "structure": {"method": "A learned potential's quench, last relaxed in r²SCAN+rVV10 by our DFT code.", "cubic_cell_side_angstrom": 14.775, "positions_angstrom": {"As": [[14.34, 11.72, 12.23], [0.31, 9.66, 6.72], [3.04, 12.43, 2.8], [8.74, 8.67, 2.24], [0.78, 14.53, 0.31], [11.28, 5.13, 10.76], [0.21, 9.45, 9.2], [8.91, 5.64, 11.25], [8.75, 5.36, 7.67], [4.35, 5.39, 2.69], [8.06, 3.93, 9.62], [5.72, 14.06, 0.23], [10.17, 2.49, 13.06], [13.84, 0.73, 11.78], [2.97, 0.12, 2.61], [3.96, 3.73, 8.99], [2.88, 11.68, 13.57], [2.66, 8.83, 9.16], [6.07, 10.83, 13.01], [11.65, 3.16, 1.69], [2.88, 11.96, 7.48], [3.36, 6.92, 4.39], [9.66, 9.03, 8.69], [14.07, 9.77, 13.8], [4.51, 10.34, 0.07], [2.77, 9.64, 6.71]], "Si": [[12.16, 12.69, 9.08], [4.55, 0.28, 5.96], [9.62, 3.33, 0.46], [1.28, 0.32, 4.32], [14.0, 13.78, 13.45], [11.82, 1.63, 14.62], [5.84, 4.84, 10.0], [4.06, 13.76, 13.35], [2.47, 0.65, 13.69], [8.28, 1.11, 13.43], [11.04, 5.15, 8.36], [11.18, 2.01, 3.77], [10.06, 6.71, 2.11], [12.09, 7.72, 1.54], [6.72, 7.58, 2.79], [13.8, 7.36, 9.35], [7.31, 12.52, 14.15], [5.0, 12.21, 1.5], [5.43, 7.51, 11.94], [1.77, 12.42, 0.74], [8.54, 7.03, 9.33], [14.33, 11.95, 6.71], [0.13, 7.23, 3.04]], "Te": [[8.25, 10.72, 10.18], [14.59, 1.9, 2.96], [13.02, 2.69, 5.47], [10.94, 14.22, 3.65], [3.2, 8.36, 12.28], [14.6, 12.99, 4.4], [3.57, 11.22, 9.91], [8.89, 13.59, 12.53], [5.18, 7.02, 0.85], [5.14, 14.1, 11.07], [6.86, 11.92, 3.27], [7.46, 8.62, 13.09], [2.17, 8.69, 2.85], [5.14, 1.04, 3.67], [14.51, 13.52, 8.7], [14.68, 10.83, 1.35], [5.49, 5.05, 12.5], [12.89, 8.52, 3.81], [11.97, 13.9, 0.2], [9.56, 9.79, 4.51], [12.52, 6.85, 7.21], [8.84, 12.13, 1.35], [8.44, 12.74, 8.28], [0.94, 5.53, 4.72], [7.9, 9.1, 6.62], [5.41, 9.17, 4.22], [5.12, 12.6, 6.24], [11.93, 11.4, 11.27], [1.64, 0.75, 11.29], [14.06, 6.32, 0.82], [7.87, 1.62, 1.11], [6.19, 1.74, 12.02], [6.26, 1.43, 7.44], [5.93, 7.36, 9.32], [11.61, 2.75, 7.94], [0.42, 5.5, 10.32], [13.88, 2.64, 13.57], [6.88, 5.24, 3.76], [11.52, 9.56, 14.62], [8.93, 5.71, 0.12], [2.27, 5.59, 8.24], [8.66, 14.52, 5.12], [3.54, 2.68, 14.73], [10.37, 14.48, 9.15], [12.13, 7.58, 11.24], [2.19, 1.0, 6.58], [5.28, 3.93, 6.73], [11.87, 11.34, 6.97], [10.02, 5.54, 4.32], [2.05, 3.65, 2.29], [8.92, 2.59, 4.71]]}}, "density": {"method": "The volume that VASP's r²SCAN+rVV10 gave after the learned potential's quench.", "known_error": "It was about 4% under the measured density in 32 chalcogenide glasses and films.", "g_per_cm3": 4.69}, "thermal_conductivity": {"method": "Calculated by the harmonic theory of Allen and Feldman, in r²SCAN+rVV10 without spin, by our plane-wave PAW DFT code. That relaxed the cell's atoms again at its volume, to 0.003 eV/Å, and found its force constants by perturbation theory, at 300 eV and Γ. They were interpolated to 4×4×4 wavevectors. The long-ranged forces of the Born charges are left out in this cell, where the filled and empty levels at that k-point, which may be a defect's, lie within 0.5 eV, and the levels there are smeared by 0.05 eV. A mode's diffusivity sums its couplings to the others by the heat flux, and we gave that sum's delta function a Gaussian's standard deviation of 0.38 meV, which is four spacings of the lower half of the modes. The modes have Bose–Einstein statistics, and the structure is frozen at every temperature. Anharmonicity, the long free paths of sound waves, any electrons' heat and a film's interfaces are left out.", "known_error": "It usually reads low, and it failed its check on changes. For about 35 chalcogenide glasses and films at room temperature, it gave a median of about 0.75 of the measured value, and 0.6 to 1.15 for eight in ten. Most bulk selenides read about 0.7, as did Ge₂Sb₂Te₅, the best-measured film, while one laboratory's films and two Te-rich glasses mostly read high. It followed the changes among bulk Ge–Ga–Se glasses, but among like tellurides it did worse than assuming none. Other temperatures are unchecked, and many such glasses soften or crystallise below 600 K.", "at_300_k_w_per_m_k": 0.121, "along_x_y_and_z_at_300_k_w_per_m_k": [0.153, 0.12, 0.0908], "by_temperature_w_per_m_k": {"100 K": 0.112, "150 K": 0.117, "200 K": 0.119, "250 K": 0.121, "300 K": 0.121, "400 K": 0.122, "500 K": 0.123, "600 K": 0.123}}, "run_times": ["r²SCAN+rVV10 relaxation, perturbation theory and Allen–Feldman sums in our DFT code (100 atoms): 1,041 s on 16 vCPUs (AMD EPYC)."]}